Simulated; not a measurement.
{"formula": "BaSO4", "space_group": "Pnma", "property": "point defect", "of": {"defect": "Co on Ba's site"}, "method": {"name": "r²SCAN supercell at one k-point, searched from several starting structures in PBEsol, corrected for its size, and set against HSE06's band edges", "program": "VASP 6.6.1, with our DFT code for the band edges and the permittivity, and pydefect 0.10.1 for the correction", "known_error": "Twenty-nine levels of Ti to Cu, nearly all in tetrahedral semiconductors, were 0.2 eV from measured ones on average, but both in gaps of over 3.5 eV were 0.8 too high; formation energies were 0.5 eV off for Schottky and Frenkel pairs, nearly all in halides, and a like calculation of neutral oxygen vacancies was 0.8 eV off."}, "notes": ["Charges from +3 to −3 were calculated, in a supercell of 96 atoms whose images lie 11.4 Å apart. There, at one mean-value k-point, away from Γ, VASP relaxed 40 defect structures with PBEsol, and then, with r²SCAN, the best at each charge that the defect held. A relaxation stops, often at its first step in the second functional, once it is predicted to gain under 4 meV more in the first or 8 meV in the second, and that gain is counted. One that runs out of steps may have up to 50 meV left. The size correction (after Kumagai and Oba) uses a static permittivity of 8.5 to 16.0 by axis.", "The remaining notes are on the crystal's structure and ground state.", "The gap in r²SCAN is typically 20 to 30% too narrow, by our tests."], "caution": "Some of these results are doubtful; see the notes after them.", "structure": {"cell": {"a": 8.905, "b": 5.454, "c": 7.177}, "sites": [["Ba", "4c", 0.1845, 0.25, 0.1578], ["S", "4c", 0.0635, 0.25, 0.6906], ["O", "4c", 0.1851, 0.25, 0.5502], ["O", "4c", 0.4135, 0.25, 0.8941], ["O", "8d", 0.0807, 0.0291, 0.8115]], "relaxed_in": "r²SCAN", "starting_structure": "a measured one from the Crystallography Open Database"}, "values": {"stable_charges": null, "transition_levels": null, "formation_energy_with_fermi_level_at_valence_band_top_eV": null, "formation_energy_with_fermi_level_in_mid_gap_eV": null}, "ground_state": {"method": "r²SCAN", "program": "our DFT code", "energy_above_hull_meV_per_atom": 0, "magnetic_order": "none"}, "notes_on_the_results": {"notes": ["The band edges are HSE06's, by our DFT code, 8.1 eV apart. Aligned by the mean electrostatic potential, HSE06's valence-band top lies 0.84 eV below r²SCAN's, and its conduction-band bottom 0.32 eV above r²SCAN's, whose gap is 6.96 eV with the supercell's settings. Unless it is said below, a deep level stays put while those edges move, so its depth changes by that edge's shift.", "The defect's levels aren't settled, since at a charge of +3, +1, 0 and −3 a run didn't finish or didn't settle.", "The study goes on without counting those runs of the defect, so none of the numbers below is settled. That leaves no calculated state at a charge of +3 and −3, though one there may be stable. It may lie far lower, so any formation energy below may be far too high, and any charge beyond those that were calculated is a guess. As the Fermi level rises through the gap, the defect's charge goes from +1 to 0, then −1, then −2. (+1/0) lies 0.73 eV above the valence-band top and 7.39 eV below the conduction-band bottom. (0/−1) lies 4.54 eV above the valence-band top and 3.58 eV below the conduction-band bottom. (−1/−2) lies 6.88 eV above the valence-band top and 1.24 eV below the conduction-band bottom.", "At a charge of +1, it has 5 O at 1.85 to 1.96 Å, where Ba had 12 O at 2.78 to 3.33 Å (of which 7 O are now 3.43 to 4.71 Å away), and lies 1.6 Å off the site. At a charge of 0, with three unpaired electrons and 92% of the atoms' spin on one Co, it has 5 O at 2.01 to 2.21 Å, where Ba had 12 O at 2.78 to 3.33 Å (of which 7 O are now 3.33 to 4.52 Å away), and lies 1.4 Å off the site. At a charge of −1, with two unpaired electrons and 97% of the atoms' spin on one Co, it has 5 O at 2.08 to 2.73 Å, where Ba had 12 O at 2.78 to 3.33 Å (of which 7 O are now 3.32 to 4.54 Å away), and lies 1.5 Å off the site. At a charge of −2, with one unpaired electron and 90% of the atoms' spin on one Co, it has 4 O at 1.92 to 2.89 Å, where Ba had 12 O at 2.78 to 3.33 Å (of which 8 O are now 3.58 to 4.97 Å away), and lies 2.0 Å off the site.", "Formation energy, not settled: 1.58 eV with the Fermi level in mid-gap (0.85 eV at the valence-band top and −3.24 eV at the conduction-band bottom), under the conditions of growth that favour the defect most, with chemical potentials, counted from the elements at 0 K, of −1.72 eV for Co and −7.98 eV for Ba, in equilibrium with solid CoSO₄ from the Materials Project. Where the energy is below zero, the defect would form until it had moved the Fermi level.", "At a charge of −1 the defect can capture a hole from the valence-band top, which frees 4.54 eV. Its luminescence isn't settled, since its levels aren't, so these numbers are only for information. The atoms then move, by 4.7 amu^½ Å in mass-weighted distance, and give 1.42 eV to phonons, so the emission peaks at 3.12 eV. Of that relaxation, 0.48 eV is the correction for the cell's size, mostly for the ions' polarisation beyond it. The motion and its forces are only those within the cell. By the forces that set off that motion, the phonons' mean energy is 64 meV, and so the Huang–Rhys factor is 22. That makes the band 0.71 eV wide at half its height in the cold, and 0.77 eV at 300 K. The two states' parabolas cross 1.7 eV up, which is the classical barrier to capture without light. Any error in HSE06's gap passes into these energies.", "At a charge of +1, 0, −1 and −3 at least one starting structure didn't settle, or rearranged the whole cell, and is left out. Where Co has a partly filled d or f shell, its levels are less sure, since r²SCAN misplaces such a shell.", "These further numbers aren't settled. A state at a charge of +2 isn't counted, since some of the charge is in a band. If it is counted, then by r²SCAN's own states, at +2, +1, 0, −1 and −2, (+2/+1) lies 0.72 eV above the valence-band top. A carrier in a wide orbital is counted from its band edge there, and moves with it from r²SCAN to HSE06. The energy of so spread a hole depends on the cell. At its one k-point, the perfect crystal's highest filled level lies 0.04 eV below the valence-band top.", "At a charge of −2 it has moved so far that it is really an interstitial beside a vacancy. Only the nearest neighbours are listed, so longer bonds may be left out.", "The remaining notes are on the crystal's structure and ground state.", "Learned potentials relaxed some other structures of this formula and put them higher, and DFT didn't calculate them, so one may still be lower."]}, "run_times": {"this_property": ["Our DFT code, r²SCAN single point (24 atoms, 36 k-points): 12 s on 4 vCPUs (AMD EPYC).", "Our DFT code, HSE06 single point with band energies (24 atoms, 16 k-points, bands at 2 k-points): 74 s on 16 vCPUs (AMD EPYC).", "Our DFT code, r²SCAN single point with band energies (24 atoms, 64 k-points, bands at 4 k-points): 21 s on 4 vCPUs (AMD EPYC).", "Our DFT code, r²SCAN DFPT Γ-point phonons, permittivity and Born charges with their ground state (24 atoms, 36 k-points, further k-points of its own for the field's response): 50 s on 16 vCPUs (AMD EPYC).", "pydefect, finite-size charge corrections, 30 runs: 2 to 3 s each on 4 vCPUs, summing to 68 s.", "Its runs, timed or not, include those on the perfect crystal, and any on an element, but not those behind its hull of competing phases."]}}